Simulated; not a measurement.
{"formula": "RbCuZrS3", "space_group": "Cmcm", "property": "refractive index and optical absorption", "method": {"name": "r²SCAN by independent particles, moved to HSE06's gap, without excitons, local fields, phonons or spin–orbit coupling", "program": "dft", "known_error": "In our tests on 54 crystals with direct gaps over 1.2 eV, it missed the refractive index measured below the gap by 3% on average, while Abbe numbers were about a quarter too high, and absorption near the edge was often only half the measured."}, "notes": ["The onsets share the error of HSE06's gap. In our tests on nine compounds of Cu with an early transition metal, HSE06 was usually too wide, by 0.3 eV on average, and in two such oxides of Ag it was within 0.25.", "The remaining notes are on the crystal's structure and ground state.", "r²SCAN puts Cu's and Ag's filled d levels too high, so such a compound's gap is typically 0.6 to 1.1 eV too narrow, and can close."], "caution": "Some of these results are doubtful; see the notes after them.", "structure": {"cell": {"a": 3.767, "b": 14.742, "c": 9.83}, "sites": [["Rb", "4c", 0, 0.2571, 0.25], ["Cu", "4c", 0, 0.5345, 0.25], ["Zr", "4a", 0, 0, 0], ["S", "4c", 0, 0.9416, 0.25], ["S", "8f", 0, 0.3841, 0.553]], "relaxed_in": "r²SCAN", "starting_structure": "a calculated one from the Alexandria database"}, "values": {"refractive_index_at_long_wavelengths": 2.59, "electronic_permittivity": 6.73, "refractive_index_at_589_nm": 2.95, "refractive_index_at_589_nm_by_polarisation": {"along a": 2.95, "along b": 2.62, "along c": 3.25}, "birefringence_at_long_wavelengths": 0.428, "birefringence_at_589_nm": 0.637, "abbe_number": null, "onset_of_direct_absorption_at_1_per_μm_eV": 1.54, "onset_above_band_gap_eV": 0.04, "onset_of_direct_absorption_at_10_per_μm_eV": 2.58, "direct_absorption_at_589_nm_per_μm": 2.1, "efficiency_of_an_ideal_solar_cell_0.5_μm_thick_by_direct_absorption_percent": 28.5}, "ground_state": {"method": "r²SCAN", "program": "dft", "energy_above_hull_meV_per_atom": 0, "magnetic_order": "none"}, "notes_on_the_results": {"notes": ["Every transition is moved up by 0.66 eV, which makes the least direct gap 1.50 eV, as in HSE06. That is also its band gap.", "The transition across r²SCAN's least direct gap, at Γ, is weak: its Kane energy 2|p|²/m is 0.13 eV, as a mean over polarisations (0.38 along a, 0.00 along b and 0.00 along c). The first transition at that point whose mean Kane energy is 1 eV or more lies 1.22 eV higher.", "Some polarisation reaches 1 per μm at 1.51 eV, and at 2.22 eV all of them do, a spread of 0.71 eV. By axis, it is first reached at 1.51 eV along a, 2.09 eV along b and 2.22 eV along c.", "Up to 9 eV, the mean ε₂, smoothed by 0.1 eV, has peaks of 0.66 at 1.7 eV, 11 at 3.5 eV and 7.6 at 6.5 eV.", "Light of 589 nm lies above the direct gap, so the index there is the real part of a complex one, which we haven't tested and which can change fast with the wavelength. The mean index rises by 0.4132 from 656 to 486 nm, for an Abbe number of 4.7, which doesn't count, since the crystal absorbs at or near those wavelengths.", "Sunlight (AM1.5G) offers 28.9 mA/cm² above the band gap of 1.50 eV, of which a film 500 nm thick on a mirror, with no reflection at its front, absorbs 25.8. With only the radiative loss of a perfect absorber with that gap, a film's efficiency would be 28.5%."]}, "run_times": {"this_property": ["HSE06 single point with band energies (12 atoms, 81 k-points, bands at 5 k-points): 21 s on 16 vCPUs (AMD EPYC).", "r²SCAN single point with independent-particle optics, 2 runs (12 atoms, 120 k-points): 12 s (1 k-point for the optics, 28 empty bands) and 3.9 min (62 empty bands, k·p interpolation between the k-points) on 4 vCPUs (AMD EPYC).", "Together these used 22 vCPU-minutes."]}}